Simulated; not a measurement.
{"formula": "Cs2HgSn3Se8", "space_group": "P2_12_12_1", "property": "the gap, split-off energies, and Rashba and valley splittings of an insulator", "method": {"name": "a study of the band edges with spin–orbit coupling, starting from the crystal as relaxed in r²SCAN+rVV10", "program": "dft", "settings": {"functional": "r2SCAN"}, "run_in": "r²SCAN with spin–orbit coupling", "as_run": ["The DFT code calculated the crystal again in r²SCAN with spin–orbit coupling, self-consistently and with no atom moved."], "in_general": "The DFT code finds the band edges self-consistently with spin–orbit coupling, on the ground state's structure. A Rashba or other linear coefficient is half the slope at which the spins' branches part, from where time reversal joins them. In r²SCAN, split-off energies lie typically 5% under the measurements in Carrier and Wei (arXiv:cond-mat/0403409). One giant Rashba splitting matches Sakano's photoemission (arXiv:1205.3005). The gaps are too narrow. The DFT code gives the levels and spins. Our own scripts take their differences and slopes, and take the crystal field out of a split-off energy by Hopfield's model."}, "notes": ["The DFT code calculated the crystal again in r²SCAN with spin–orbit coupling, self-consistently and with no atom moved."], "structure": {"cell": {"a": 7.962, "b": 12.639, "c": 18.569}, "sites": [["Cs", "4a", 0.2394, 0.1851, 0.1577], ["Cs", "4a", 0.2493, 0.119, 0.5487], ["Hg", "4a", 0.016, 0.9972, 0.3464], ["Sn", "4a", 0.0091, 0.4787, 0.6537], ["Sn", "4a", 0.2329, 0.4245, 0.9843], ["Sn", "4a", 0.2396, 0.4425, 0.3237], ["Se", "4a", 0.0068, 0.117, 0.9494], ["Se", "4a", 0.0144, 0.1077, 0.7379], ["Se", "4a", 0.0263, 0.8744, 0.2286], ["Se", "4a", 0.0357, 0.8666, 0.4594], ["Se", "4a", 0.2359, 0.6347, 0.1593], ["Se", "4a", 0.2347, 0.6236, 0.955], ["Se", "4a", 0.2393, 0.8584, 0.8509], ["Se", "4a", 0.2428, 0.6419, 0.354]], "relaxed_in": "r²SCAN+rVV10", "starting_structure": "a measured one from the Crystallography Open Database"}, "values": {"band_gap_with_spin–orbit_coupling_in_r²SCAN_in_eV": 1.36, "split-off_energy_of_the_valence_edge_in_r²SCAN_in_eV": null, "spin_splitting_at_the_valence_edge_in_r²SCAN_in_meV": 7, "linear_coefficient_of_the_valence_edge's_spin_splitting_in_r²SCAN_in_eV_Å": 0.11, "share_of_Rashba's_pattern_in_the_valence_edge's_spins_in_r²SCAN_in_%": 0, "share_of_the_valence_edge's_spins_on_one_axis_in_r²SCAN_in_%": 96, "overall_share_of_the_valence_edge's_spins_on_one_axis_in_r²SCAN_in_%": 78, "split-off_energy_of_the_conduction_edge_in_r²SCAN_in_eV": null, "spin_splitting_at_the_conduction_edge_in_r²SCAN_in_meV": 0, "linear_coefficient_of_the_conduction_edge's_spin_splitting_in_r²SCAN_in_eV_Å": 0.01, "share_of_Rashba's_pattern_in_the_conduction_edge's_spins_in_r²SCAN_in_%": 0, "share_of_the_conduction_edge's_spins_on_one_axis_in_r²SCAN_in_%": null, "overall_share_of_the_conduction_edge's_spins_on_one_axis_in_r²SCAN_in_%": null, "valley_splitting_of_the_valence_edge_in_r²SCAN_in_meV": 0}, "notes_on_the_results": {"notes": ["Band gap with the coupling: 1.36 eV, indirect, from a point near k = (0.04, 0, 0) to Γ, against 1.43 eV without it. At the conduction edge's k-point the direct gap is only 1.7 meV wider. Here k is in the reciprocal axes of the conventional cell.", "Without the coupling, neither edge is a threefold level that lies clear of the other bands, so no split-off energy is given.", "Spins at the valence edge: the band's two branches lie 6.9 meV apart. The edge lies 0.033 Å⁻¹ from Γ, where time reversal makes them meet, and 1.7 meV higher than the band there. Near Γ they part by 2αk, with a linear coefficient α of 0.11 eV Å along [1 0 0], 0.06 along [0 1 0], and next to nothing at right angles to both. The spins keep mostly to one axis, along [1 0 0]. Their component along it makes up 96% of their squared length, with each direction of k weighted by its splitting squared. But the spin–orbit field that splits the branches keeps less to one axis than the spins do, since they follow it more fully along some axes than along others. The field's share, which is the largest α² over the sum of α² along α's three principal axes, is 78%, and counts as the overall share. Rashba's pattern makes up 0% of the spins' squared length, with the same weights.", "Spins at the conduction edge: the band's two branches lie within 1 meV of each other. Near Γ they have no splitting that is linear in k, or one with a coefficient under 0.05 eV Å. The fit gives about 0.012, which is too small for this tool to resolve."]}, "run_times": {"this_calculation": ["r²SCAN single point, 2 runs (56 atoms): 47 s (6 k-points) and 1.9 min (24 k-points) on 16 vCPUs (Intel Xeon).", "r²SCAN single point with band energies, 2 runs (56 atoms, 6 k-points): 68 s (bands at 14 k-points) and 89 s (bands at 27 k-points) on 16 vCPUs (AMD EPYC).", "r²SCAN+SOC single point with band energies (56 atoms, 6 k-points, with a search for the band edges over many further k-points): 25 min on 16 vCPUs (AMD EPYC).", "Together these used 8.0 vCPU-hours."]}}